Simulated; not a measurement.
{"material": "amorphous As₃₀Ge₁₁Si₁₁Te₄₈", "nominal_atomic_percent": {"As": 30.0, "Ge": 11.0, "Si": 11.0, "Te": 48.0}, "how_its_cells_were_made": "A learned potential (a NEP) cooled 6 melts of about 100 atoms (starting temperature 1200 K) at 0.7 K/ps, under 0.3 GPa, and another, PET-MAD, annealed them. VASP, in r²SCAN+rVV10 without spin, then relaxed each glass's atoms and volume at 0 K. The melts were cooled under a load, which was chosen to bring six trial glasses near their measured densities. So fast a quench leaves more disorder than a real glass has, and the composition may really crystallise or unmix.", "cell": "Number 1 of 6. One cell's values scatter about the glass's.", "atoms_in_the_cell": {"As": 30, "Ge": 11, "Si": 11, "Te": 48}, "structure": {"method": "A learned potential's quench, last relaxed in r²SCAN+rVV10 by our DFT code.", "cubic_cell_side_angstrom": 14.764, "positions_angstrom": {"As": [[3.3, 7.61, 13.45], [9.5, 6.18, 4.85], [0.14, 1.33, 4.86], [6.2, 2.35, 9.16], [10.24, 12.34, 0.23], [8.16, 3.35, 11.47], [10.23, 2.5, 10.47], [11.33, 9.96, 11.82], [6.95, 6.29, 12.52], [0.46, 4.95, 3.42], [7.12, 3.18, 2.58], [13.2, 14.46, 4.12], [9.21, 0.26, 9.99], [4.49, 9.36, 12.07], [4.6, 9.64, 4.71], [11.0, 0.31, 5.19], [12.97, 8.5, 2.88], [9.78, 12.33, 8.21], [7.12, 1.08, 11.11], [0.15, 2.35, 8.75], [6.83, 12.57, 5.36], [9.11, 8.99, 11.16], [9.59, 3.27, 8.17], [10.1, 6.89, 14.07], [2.98, 3.94, 6.6], [13.02, 2.27, 13.36], [8.2, 8.27, 13.34], [0.63, 4.31, 7.28], [4.12, 5.9, 3.24], [11.86, 4.17, 7.89]], "Ge": [[11.05, 3.08, 0.0], [12.98, 7.39, 6.43], [4.68, 9.11, 2.26], [2.8, 8.49, 6.27], [1.96, 12.81, 12.41], [2.24, 1.23, 9.46], [12.98, 11.66, 5.98], [5.77, 5.94, 5.03], [3.9, 13.0, 1.16], [10.67, 12.72, 5.96], [12.67, 0.26, 1.75]], "Si": [[2.61, 4.41, 4.29], [14.32, 3.64, 5.2], [4.86, 3.89, 2.18], [5.25, 6.47, 14.19], [10.16, 11.9, 12.63], [13.44, 6.25, 12.37], [14.32, 0.72, 7.08], [11.48, 8.79, 13.88], [2.71, 9.36, 10.44], [7.5, 12.03, 7.58], [5.61, 0.43, 7.84]], "Te": [[9.82, 9.71, 7.79], [2.47, 8.49, 0.98], [11.83, 0.88, 7.6], [6.96, 9.64, 8.15], [5.5, 7.37, 10.66], [7.2, 0.39, 5.89], [8.52, 3.49, 14.09], [11.03, 5.61, 12.0], [2.43, 11.03, 4.14], [10.4, 9.9, 1.12], [9.63, 6.01, 2.23], [1.48, 12.53, 0.21], [5.16, 0.07, 14.55], [3.64, 10.22, 8.21], [3.15, 2.26, 3.07], [11.09, 8.48, 4.85], [6.0, 13.17, 9.23], [3.19, 0.3, 7.18], [4.26, 6.26, 7.19], [11.02, 6.69, 8.41], [4.46, 13.14, 12.25], [8.41, 5.63, 8.54], [9.01, 11.91, 4.1], [13.84, 7.93, 14.22], [0.1, 13.01, 7.3], [6.61, 0.66, 2.37], [3.37, 13.56, 3.69], [11.83, 4.11, 5.25], [1.99, 6.9, 10.14], [0.73, 0.16, 11.36], [0.03, 4.16, 12.72], [12.81, 12.96, 0.09], [12.09, 4.81, 1.74], [14.02, 7.25, 10.11], [0.77, 10.77, 11.21], [7.96, 11.34, 11.56], [3.98, 2.92, 10.42], [7.21, 3.79, 5.2], [7.48, 7.9, 4.91], [10.23, 1.05, 1.45], [13.45, 9.74, 7.68], [0.28, 7.48, 4.28], [14.38, 1.99, 0.81], [13.49, 11.05, 3.43], [10.85, 14.25, 11.93], [5.76, 11.17, 1.1], [4.43, 4.08, 14.45], [6.48, 7.3, 1.48]]}}, "density": {"method": "The volume that VASP's r²SCAN+rVV10 gave after the learned potential's quench.", "known_error": "It was about 4% under the measured density in 32 chalcogenide glasses and films.", "g_per_cm3": 4.89}, "thermal_conductivity": {"method": "Calculated by the harmonic theory of Allen and Feldman, in r²SCAN+rVV10 without spin, by our plane-wave PAW DFT code. That relaxed the cell's atoms again at its volume, to 0.003 eV/Å, and found its force constants by perturbation theory, at 300 eV and Γ. They were interpolated to 4×4×4 wavevectors, with the long-ranged forces of the Born charges. A mode's diffusivity sums its couplings to the others by the heat flux, and we gave that sum's delta function a Gaussian's standard deviation of 0.36 meV, which is four spacings of the lower half of the modes. The modes have Bose–Einstein statistics, and the structure is frozen at every temperature. Anharmonicity, the long free paths of sound waves, any electrons' heat and a film's interfaces are left out.", "known_error": "It usually reads low, and it failed its check on changes. For about 35 chalcogenide glasses and films at room temperature, it gave a median of about 0.75 of the measured value, and 0.6 to 1.15 for eight in ten. Most bulk selenides read about 0.7, as did Ge₂Sb₂Te₅, the best-measured film, while one laboratory's films and two Te-rich glasses mostly read high. It followed the changes among bulk Ge–Ga–Se glasses, but among like tellurides it did worse than assuming none. Other temperatures are unchecked, and many such glasses soften or crystallise below 600 K.", "at_300_k_w_per_m_k": 0.129, "along_x_y_and_z_at_300_k_w_per_m_k": [0.117, 0.138, 0.132], "by_temperature_w_per_m_k": {"100 K": 0.12, "150 K": 0.125, "200 K": 0.127, "250 K": 0.128, "300 K": 0.129, "400 K": 0.129, "500 K": 0.13, "600 K": 0.13}}, "dielectric_response": {"method": "Perturbation theory in r²SCAN+rVV10 by our DFT code, on one shifted k-point, with the ions' part from the harmonic modes at Γ. One soft mode can dominate that part in a cell.", "known_error": "These weren't checked against measurements, and defect levels in a quenched cell's gap can inflate them. In 99 chalcogenide cells the electronic constant was a median 6% above that of a method in VASP, and the static one 9%. In this cell, the program warned that the k-points may be too few for this response.", "electronic_dielectric_constant": 12.3, "static_dielectric_constant": 17.2, "mean_born_charges_e": {"As": 0.22, "Ge": 2.06, "Si": 1.73, "Te": -1.0}}, "run_times": ["r²SCAN+rVV10 relaxation, perturbation theory with a field and Allen–Feldman sums in our DFT code (100 atoms): 1,012 s on 16 vCPUs (AMD EPYC)."]}